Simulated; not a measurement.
{"formula": "Ca3Au3Zn", "space_group": "C2/m", "property": "relaxed structure and formation energy", "method": {"name": "r²SCAN", "program": "our DFT code", "known_error": "On alloys and other crystals with few anions or none in our tests, it missed measured formation enthalpies by 0.05 eV per atom and volumes by 1.5% on average. Its competing phases and elements may have used any of our builds. Put on one zero, their energies agreed within 0.13 meV per atom in nine of ten, but about one magnetic run in fifty ended in another state."}, "notes": ["A learned potential took the relaxation's first steps, and DFT finished it. No distortion of lower symmetry was looked for, except any that an order of spins or orbitals brings, so the crystal may be unstable against one.", "The values with spin–orbit coupling rest on a further run, with no atom moved. All the others leave it out. In our tests on six compounds, our DFT code and VASP differed by 0.01 eV per atom on average in the coupling's effect on the formation energy.", "The hull is built from a list of measured and predicted phases of these elements, in the same method. Most of those were relaxed by a learned potential and then loosely by DFT, which in a few left the potential's cell as it was.", "In our tests the cohesive energies of 22 transition metals missed by 0.4 eV per atom on average, and a compound carries its elements' errors in proportion.", "The states at the Fermi level are averaged over about 0.1 eV.", "A label such as Ca1 counts that element's sites, in the structure's order.", "The formation energy is relative to fcc Ca, fcc Au and hcp Zn.", "Our list of phases has no other structure of this formula, so none was compared."], "structure": {"cell": {"a": 11.01, "b": 4.279, "c": 15.007, "beta": 109.55}, "sites": [["Ca", "4i", 0.0264, 0, 0.3863], ["Ca", "4i", 0.1047, 0, 0.9216], ["Ca", "4i", 0.2435, 0, 0.2316], ["Au", "4i", 0.3623, 0, 0.4539], ["Au", "4i", 0.3833, 0, 0.9223], ["Au", "4i", 0.4685, 0, 0.762], ["Zn", "4i", 0.2672, 0, 0.603]], "relaxed_in": "r²SCAN", "before_relaxation": {"source": "a calculated one from the Alexandria database", "space_group": "C2/m", "cell": {"a": 11.087, "b": 4.337, "c": 15.108, "beta": 109.47}, "sites": [["Ca", "4i", 0.0263, 0, 0.3863], ["Ca", "4i", 0.1046, 0, 0.922], ["Ca", "4i", 0.242, 0, 0.2312], ["Au", "4i", 0.3629, 0, 0.4535], ["Au", "4i", 0.3817, 0, 0.9221], ["Au", "4i", 0.472, 0, 0.7627], ["Zn", "4i", 0.2678, 0, 0.6041]]}}, "values": {"formation_energy_eV_per_atom": -0.748, "energy_above_hull_meV_per_atom": 22, "cohesive_energy_eV_per_atom": 3.32, "band_gap_eV": 0.0, "states_at_fermi_level_per_eV_per_atom": 0.48, "unenhanced_sommerfeld_coefficient_mJ_per_K2_per_mol_of_atoms": 1.13, "density_g_per_cm3": 7.74, "volume_Å3_per_atom": 23.8, "magnetic_order": "none", "formation_energy_with_spin_orbit_eV_per_atom": -0.759, "band_gap_with_spin_orbit_eV": 0.0, "states_at_fermi_level_with_spin_orbit_per_eV_per_atom": 0.47, "dimensions_of_bonding": 3, "is_polar": false, "nearest_neighbours_Å": {"Au–Zn": 2.55, "Au–Au": 2.83, "Ca–Au": 3.06, "Ca–Zn": 3.09}, "neighbours": {"Ca1": "4 Zn (2 at 3.09, 1 at 3.29 and 1 at 3.44 Å), 7 Au at 3.10 to 3.49 Å and 4 Ca (1 at 3.65 and 3 at 3.85 Å)", "Ca2": "7 Au at 3.06 to 3.25 Å and 6 Ca at 3.75 to 3.91 Å", "Ca3": "6 Au at 3.11 to 3.19 Å, 2 Zn at 3.31 Å and 6 Ca (1 at 3.75, 3 at 3.85 and 2 at 3.90 Å)", "Au1": "3 Zn (2 at 2.55 and 1 at 2.77 Å), 1 Au at 2.88 Å and 6 Ca at 3.14 to 3.49 Å", "Au2": "2 Au at 2.83 and 2.86 Å and 7 Ca at 3.06 to 3.25 Å", "Au3": "1 Zn at 2.66 Å, 1 Au at 2.86 Å and 7 Ca (2 at 3.10, 1 at 3.14 and 4 at 3.19 Å)", "Zn": "4 Au (2 at 2.55, 1 at 2.66 and 1 at 2.77 Å) and 6 Ca at 3.09 to 3.44 Å"}, "shortest_distances_of_other_pairs_Å": {"Zn–Zn": 3.67}, "lowest_mixture_of_other_formulas": [{"formula": "CaAu", "space_group": "P2_1/m", "share_of_atoms": 0.571, "formation_energy_eV_per_atom": -0.853, "structure_is_by_analogy": true}, {"formula": "CaAuZn", "space_group": "Pnma", "share_of_atoms": 0.429, "formation_energy_eV_per_atom": -0.66, "structure_is_by_analogy": true}], "energy_above_that_mixture_meV_per_atom": 22}, "notes_on_the_results": {"notes": ["The relaxed crystal is itself among the listed phases, one from Alexandria.", "No lower state came from starting with parallel or opposed spins."]}, "run_times": {"relaxation_and_ground_state": ["The learned potential PET-MAD, first guess at the structure, which DFT may not use (14 atoms): 13 s on 4 vCPUs (AMD EPYC).", "Our DFT code, r²SCAN single point, 3 runs (14 atoms): from 20 s (120 k-points, light settings) to 29 s (36 k-points, spin-polarised) on 4 vCPUs (AMD EPYC), summing to 69 s.", "Our DFT code, r²SCAN single point, 10 runs: from 12 s (14 atoms, 120 k-points, spin-polarised, light settings) to 35 s (28 atoms, 60 k-points, spin-polarised, light settings) on 16 vCPUs (AMD EPYC), summing to 2.9 min.", "Our DFT code, r²SCAN relaxation, 2 runs (14 atoms): 17 s (120 k-points, 5 steps) and 33 s (288 k-points, 4 steps) on 16 vCPUs (AMD EPYC).", "Our DFT code, r²SCAN single point with band energies (14 atoms, 144 k-points, bands at 232 k-points): 37 s on 16 vCPUs (AMD EPYC).", "Our DFT code, r²SCAN single point with density of states (14 atoms, 98 k-points, 784-point k-mesh for the density of states): 16 s on 16 vCPUs (AMD EPYC).", "Our DFT code, r²SCAN+SOC single point with density of states (14 atoms, 98 k-points, 784-point k-mesh for the density of states): 94 s on 16 vCPUs (AMD EPYC).", "Together these used 1.7 vCPU-hours."]}}